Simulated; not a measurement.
{"series": "Ions by the loss of H from SnH2Meₙ, in the gas", "what_changes": "the number of Me ligands, n", "about": "These values are gathered from the members' own records, and the series may have further members that aren't given here. A pair of members is compared in the methods that have both. The methods disagree on it if two put it in opposite orders, each by more than any stated margin, and it's otherwise too close to tell if one is within that margin. Signs are counted likewise. A percentage is null where the mean size is within the margin. Agreement between methods doesn't show that they're right.", "quantities": [{"quantity": "the threshold at 0 K of dissociative attachment, with the electron on what is lost, in eV", "methods_and_checks": ["A threshold is the least energy that an electron has to bring for the parts at rest, with no barrier or resonance calculated, and a negative one means that the step gives out energy. Single points in PySCF, in a triple-zeta basis with diffuse functions (quadruple zeta for CCSD(T)), on ωB97X-D3(BJ) structures, with a shared spin–orbit shift and, unless the value is vertical, zero-point energy. A member may never have been made. Each ion has the lowest form that any start reached. Other isomers weren't searched for, and may lie lower. Thresholds of attachment aren't checked against measurements."], "members": [{"member": "e⁻ + SnH2 → SnH + H⁻", "ωB97M-V": 1.82, "PBE0-D3(BJ)": 1.91, "r²SCAN-D4": 1.84, "B2GP-PLYP-D3(BJ)": 1.99, "CCSD(T)": 1.86}, {"member": "e⁻ + SnH2Me → SnHMe + H⁻", "ωB97M-V": 1.24, "PBE0-D3(BJ)": 1.41, "r²SCAN-D4": 1.43, "B2GP-PLYP-D3(BJ)": 1.39, "CCSD(T)": 1.26}, {"member": "e⁻ + SnH2Me2 → SnHMe2 + H⁻", "ωB97M-V": 2.48, "PBE0-D3(BJ)": 2.54, "r²SCAN-D4": 2.44, "B2GP-PLYP-D3(BJ)": 2.65, "CCSD(T)": 2.54}], "agreement": {"margin": 0.05, "all methods": {"on_each_member's_sign": {"agree": 3, "disagree": 0}, "on_each_pair's_order": {"agree": 3, "disagree": 0}}, "PBE0-D3(BJ) against ωB97M-V": {"on_each_member's_sign": {"agree": 3, "disagree": 0}, "on_each_pair's_order": {"agree": 3, "disagree": 0}, "mean_difference": 0.107, "mean_absolute_difference_as_percent_of_the_mean_size": 5.8, "mean_absolute_difference_in_changes_between_members_as_percent_of_their_mean_size": 8.9}, "r²SCAN-D4 against ωB97M-V": {"on_each_member's_sign": {"agree": 3, "disagree": 0}, "on_each_pair's_order": {"agree": 3, "disagree": 0}, "mean_difference": 0.0567, "mean_absolute_difference_as_percent_of_the_mean_size": 4.5, "mean_absolute_difference_in_changes_between_members_as_percent_of_their_mean_size": 18.5}, "B2GP-PLYP-D3(BJ) against ωB97M-V": {"on_each_member's_sign": {"agree": 3, "disagree": 0}, "on_each_pair's_order": {"agree": 3, "disagree": 0}, "mean_difference": 0.163, "mean_absolute_difference_as_percent_of_the_mean_size": 8.8, "mean_absolute_difference_in_changes_between_members_as_percent_of_their_mean_size": 1.6}, "CCSD(T) against ωB97M-V": {"on_each_member's_sign": {"agree": 3, "disagree": 0}, "on_each_pair's_order": {"agree": 3, "disagree": 0}, "mean_difference": 0.04, "mean_absolute_difference_as_percent_of_the_mean_size": 2.2, "mean_absolute_difference_in_changes_between_members_as_percent_of_their_mean_size": 3.2}}}, {"quantity": "the threshold at 0 K of dissociative ionisation, in eV", "methods_and_checks": ["A threshold is the least energy that an electron has to bring for the parts at rest, with no barrier or resonance calculated, and a negative one means that the step gives out energy. Single points in PySCF, in a triple-zeta basis with diffuse functions (quadruple zeta for CCSD(T)), on ωB97X-D3(BJ) structures, with a shared spin–orbit shift and, unless the value is vertical, zero-point energy. A member may never have been made. Each ion has the lowest form that any start reached. Other isomers weren't searched for, and may lie lower. The check that follows covers only the members that are marked as within it. On 16 measured thresholds of dissociative ionisation (of halomethanes, three hydrides and three carbonyls), ωB97M-V is off by a mean of 0.25 eV (2.1%), which passes the limit of 3% that was set beforehand, as do its trends."], "members": [{"member": "e⁻ + SnH2 → SnH⁺ + H + 2 e⁻", "ωB97M-V": 9.85, "PBE0-D3(BJ)": 9.85, "r²SCAN-D4": 9.99, "B2GP-PLYP-D3(BJ)": 9.76, "CCSD(T)": 9.89}, {"member": "e⁻ + SnH2Me → SnHMe⁺ (rearranged) + H + 2 e⁻", "note": "SnHMe⁺ has 1 stretched or broken Sn–H bond (2.51 Å) and 1 new C–H contact at a bonding distance (1.10 Å). So this value isn't comparable with an intact ion's.", "ωB97M-V": 9.14, "PBE0-D3(BJ)": 9.15, "r²SCAN-D4": 9.33, "B2GP-PLYP-D3(BJ)": 9.0, "CCSD(T)": 9.2}, {"member": "e⁻ + SnH2Me2 → SnHMe2⁺ + H + 2 e⁻", "ωB97M-V": 9.89, "PBE0-D3(BJ)": 9.79, "r²SCAN-D4": 9.89, "B2GP-PLYP-D3(BJ)": 9.8, "CCSD(T)": 9.97}], "agreement": {"margin": 0.05, "all methods": {"on_each_member's_sign": {"agree": 3, "disagree": 0}, "on_each_pair's_order": {"agree": 2, "disagree": 1}}, "PBE0-D3(BJ) against ωB97M-V": {"on_each_member's_sign": {"agree": 3, "disagree": 0}, "on_each_pair's_order": {"agree": 2, "disagree": 0, "too_close_to_tell": 1}, "mean_difference": -0.03, "mean_absolute_difference_as_percent_of_the_mean_size": 0.4, "mean_absolute_difference_in_changes_between_members_as_percent_of_their_mean_size": 14.7}, "r²SCAN-D4 against ωB97M-V": {"on_each_member's_sign": {"agree": 3, "disagree": 0}, "on_each_pair's_order": {"agree": 2, "disagree": 0, "too_close_to_tell": 1}, "mean_difference": 0.11, "mean_absolute_difference_as_percent_of_the_mean_size": 1.1, "mean_absolute_difference_in_changes_between_members_as_percent_of_their_mean_size": 25.3}, "B2GP-PLYP-D3(BJ) against ωB97M-V": {"on_each_member's_sign": {"agree": 3, "disagree": 0}, "on_each_pair's_order": {"agree": 2, "disagree": 0, "too_close_to_tell": 1}, "mean_difference": -0.107, "mean_absolute_difference_as_percent_of_the_mean_size": 1.1, "mean_absolute_difference_in_changes_between_members_as_percent_of_their_mean_size": 6.7}, "CCSD(T) against ωB97M-V": {"on_each_member's_sign": {"agree": 3, "disagree": 0}, "on_each_pair's_order": {"agree": 2, "disagree": 0, "too_close_to_tell": 1}, "mean_difference": 0.06, "mean_absolute_difference_as_percent_of_the_mean_size": 0.6, "mean_absolute_difference_in_changes_between_members_as_percent_of_their_mean_size": 5.3}}}, {"quantity": "the threshold at 0 K of dissociative attachment, with the electron on what remains, in eV", "methods_and_checks": ["A threshold is the least energy that an electron has to bring for the parts at rest, with no barrier or resonance calculated, and a negative one means that the step gives out energy. Single points in PySCF, in a triple-zeta basis with diffuse functions (quadruple zeta for CCSD(T)), on ωB97X-D3(BJ) structures, with a shared spin–orbit shift and, unless the value is vertical, zero-point energy. A member may never have been made. Each ion has the lowest form that any start reached. Other isomers weren't searched for, and may lie lower. Thresholds of attachment aren't checked against measurements."], "members": [{"member": "e⁻ + SnH2 → SnH⁻ + H", "ωB97M-V": 1.5, "PBE0-D3(BJ)": 1.28, "r²SCAN-D4": 1.2, "B2GP-PLYP-D3(BJ)": 1.41, "CCSD(T)": 1.41}, {"member": "e⁻ + SnH2Me → SnHMe⁻ + H", "ωB97M-V": 1.1, "PBE0-D3(BJ)": 1.01, "r²SCAN-D4": 1.02, "B2GP-PLYP-D3(BJ)": 1.01, "CCSD(T)": 1.03}, {"member": "e⁻ + SnH2Me2 → SnHMe2⁻ + H", "ωB97M-V": 1.64, "PBE0-D3(BJ)": 1.59, "r²SCAN-D4": 1.55, "B2GP-PLYP-D3(BJ)": 1.57, "CCSD(T)": 1.6}], "agreement": {"margin": 0.05, "all methods": {"on_each_member's_sign": {"agree": 3, "disagree": 0}, "on_each_pair's_order": {"agree": 3, "disagree": 0}}, "PBE0-D3(BJ) against ωB97M-V": {"on_each_member's_sign": {"agree": 3, "disagree": 0}, "on_each_pair's_order": {"agree": 3, "disagree": 0}, "mean_difference": -0.12, "mean_absolute_difference_as_percent_of_the_mean_size": 8.5, "mean_absolute_difference_in_changes_between_members_as_percent_of_their_mean_size": 31.5}, "r²SCAN-D4 against ωB97M-V": {"on_each_member's_sign": {"agree": 3, "disagree": 0}, "on_each_pair's_order": {"agree": 3, "disagree": 0}, "mean_difference": -0.157, "mean_absolute_difference_as_percent_of_the_mean_size": 11.1, "mean_absolute_difference_in_changes_between_members_as_percent_of_their_mean_size": 40.7}, "B2GP-PLYP-D3(BJ) against ωB97M-V": {"on_each_member's_sign": {"agree": 3, "disagree": 0}, "on_each_pair's_order": {"agree": 3, "disagree": 0}, "mean_difference": -0.0833, "mean_absolute_difference_as_percent_of_the_mean_size": 5.9, "mean_absolute_difference_in_changes_between_members_as_percent_of_their_mean_size": 3.7}, "CCSD(T) against ωB97M-V": {"on_each_member's_sign": {"agree": 3, "disagree": 0}, "on_each_pair's_order": {"agree": 3, "disagree": 0}, "mean_difference": -0.0667, "mean_absolute_difference_as_percent_of_the_mean_size": 4.7, "mean_absolute_difference_in_changes_between_members_as_percent_of_their_mean_size": 9.3}}}]}